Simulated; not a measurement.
{"layers_of": "Ta", "formula": "Ta", "series": "Only the coverage changes.", "face": "ε-TaN(10-11)", "about": "Part of a network of reactions for the thermal atomic layer deposition of TaN on itself. The slab was cut from the crystal at rev-vdW-DF2's lattice (a = 5.210, c = 2.913 Å), and is 9.2 Å thick, with its lowest 58% of atoms held and N outermost. In rev-vdW-DF2 it had the lowest surface energy of 12 endings with the film's own formula, of 4 low-index faces that aren't polar, each in its smallest cell. In rev-vdW-DF2's tests of this slab with Cl, CO and an adatom, a finer k-mesh than the energies' moved an energy of adsorption by up to 0.02 eV (0.7%), a wider cell (where the site was the same) by 0.006 eV (0.3%), and more held layers by 0.03 eV (1.1%), where the percentages are of those energies' mean size. Vibrations are taken on a rigid slab, so by the reduced mass the stretch of a bond to one of its N, other than H's, can be a quarter or more too low. The film is taken to be this form of the crystal, though it may grow in another, or be amorphous.", "method": "Plane-wave PAW DFT in our DFT code. rev-vdW-DF2 made the structures and vibrations, from starts that learned potentials proposed, and r²SCAN+rVV10, optB88-vdW and RPBE are single points on those structures. optB88-vdW is close kin to rev-vdW-DF2, so their agreement shows little. RPBE has no dispersion, so it binds large fragments too weakly, to the slab and to each other. A star marks what is adsorbed. Energies are electronic, with no zero-point energy unless they say so. PET-MAD ran with D3 dispersion. The slab is Ta48N48, with its lowest 56 atoms held, in a cell of 1.12 nm² by 25 Å, with a dipole correction. Its k-mesh is 2×2 shifted for structures and 3×3 shifted for energies, which are extrapolated from a Gaussian smearing of 0.2 eV. Each energy had a search for lower electronic states. rev-vdW-DF2's also tested for a magnet, and the other methods have spin only where it found one. Each layer is the lowest that was found with every copy whole and touching the slab, and with no atom of the slab over about 1.8 Å from its site. It has to repeat with the cell, so an order that doesn't fit is missed. Copies may not come within bonding distance, of about 1.25 single bonds, except by metal, Si or B atoms, or as bare P. Nothing here tests a layer against breaking up, or against a compound of the film.", "known_errors": ["Against 9 binding energies of H, O and small molecules on Ru, Rh and Ir, derived from measurements, the mean absolute error was 0.33 eV (29% of the mean size) in rev-vdW-DF2, 0.49 (43%) in r²SCAN+rVV10, 0.33 (29%) in optB88-vdW and 0.29 (25%) in RPBE. In rev-vdW-DF2, all of them were too strong. RPBE's error is mostly that of NH₃ and two alkanes, which it binds too weakly or not at all. In rev-vdW-DF2, 7 differences between them of over 0.2 eV (0.61 on average) were 25% off, and 100% had the right sign. So rev-vdW-DF2 missed our pass mark (0.2 eV and 25%, with differences under 50% off and 85% right in sign). Trends between faces are barely tested. No measured case had a halogen, a precursor or a large ligand, or was on Mo or a compound.", "Against the 7 densest layers seen in vacuum on Ru and Rh, the mean absolute error was 0.10 of a layer (17% of the mean size) in rev-vdW-DF2, 0.14 (23%) in r²SCAN+rVV10, 0.10 (17%) in optB88-vdW and 0.08 (14%) in RPBE. Ours end where one more molecule binds by under 30 kT, partly at assumed temperatures, and Cl's and Br's were 56% and 31% too dense in rev-vdW-DF2, though slow sticking may limit the measured ones. Against 2 measured falls of binding with coverage on Ru, the mean absolute error was 0.18 eV (41% of the mean size) in rev-vdW-DF2, 0.15 (34%) in r²SCAN+rVV10, 0.18 (40%) in optB88-vdW and 0.07 (16%) in RPBE. So rev-vdW-DF2 met our pass mark (20% in the layers, and 0.2 eV and 50% in the falls). No measured case was of a large ligand, or on Mo or a compound.", "For 42 random fragments and faces, a search twice as long from another seed differed by 0.010 eV a copy on average over 216 counts (4% of their mean change with coverage), and 0.24 at worst, where no atom of the slab had moved by over 0.8 Å. Where one had, it was 0.037 eV a copy on average over 69 counts (11% of their mean change with coverage), and 0.23 at worst.", "In 54 random cases with no spin in the narrower cells, VASP's r²SCAN+rVV10 gave the changes in a copy's mean energy with coverage within 0.011 eV of this program's on average (2.4% of their mean size), and 0.05 eV at worst."], "search": "At each count the learned potential PET-MAD began 64 to 112 relaxations, of ordered and random arrangements and of changes to the lowest. Another learned potential also ranked the lowest, with short anneals. DFT relaxed up to 7 of each count, and a lower one may exist.", "reaction": "Ta(solid) → Ta*", "how_to_read": "A further copy's energy is the mean for those added since the row before. Structures have z from the clean slab's highest atom. Only the last listed copy vibrates, with everything else still, and it needn't be a typical one.", "clean_face_in_rev-vdW-DF2": {"sides_Å": [[10.74, 0.0], [0.0, 10.42]], "repeats_of_its_smallest_cell": 4, "work_function_eV": 4.28, "highest_atoms_Å": "N 3.90 6.23 -2.36; N 9.27 8.84 -2.36; N 3.90 1.02 -2.36; N 9.27 3.63 -2.36; N 3.04 3.61 -1.82; N 8.41 6.21 -1.82; N 3.04 8.82 -1.82; N 8.41 1.00 -1.82; Ta 4.98 2.63 -1.22; Ta 10.35 5.23 -1.22; Ta 4.98 7.84 -1.22; Ta 10.35 0.02 -1.22; Ta 1.49 2.60 -0.89; Ta 6.86 5.21 -0.89; Ta 1.49 7.81 -0.89; Ta 6.86 0.00 -0.89; N 1.63 5.80 -0.83; N 7.01 8.41 -0.83; N 1.64 0.59 -0.83; N 7.01 3.20 -0.83; Ta 3.73 5.24 -0.56; Ta 9.10 7.85 -0.56; Ta 3.73 0.03 -0.56; Ta 9.10 2.64 -0.56; N 10.74 3.59 0.00; N 5.37 6.20 0.00; N 10.74 8.80 0.00; N 5.37 0.99 0.00"}, "layers": [{"copies": 1, "per_nm²": 0.9, "each_further_copy_eV": {"rev-vdW-DF2": 1.59, "r²SCAN+rVV10": 1.78, "optB88-vdW": 1.56, "RPBE": 1.72, "range": "0.22 eV, 13% of their mean size (0.22 eV without RPBE)", "signs": "agree"}, "in_rev-vdW-DF2": {"copies_by_their_bonds": {"Ta to 2 N and 4 Ta": 1}, "bonds_to_the_slab_Å": {"Ta–N": "2.00 to 2.01", "Ta–Ta": "2.79 to 3.26"}, "mean_bader_charge_e": 0.81, "work_function_eV": 3.84, "largest_move_of_a_slab_atom_Å": 0.22, "the_last_copy's_wavenumbers_cm-1": "78 135 183", "structure_Å": "Ta 6.62 7.70 0.92"}}, {"copies": 4, "per_nm²": 3.6, "each_further_copy_eV": {"rev-vdW-DF2": 0.72, "r²SCAN+rVV10": 0.77, "optB88-vdW": 0.68, "RPBE": 0.74, "range": "0.09 eV, 12% of their mean size (0.09 eV without RPBE)", "signs": "agree"}, "mean_of_all_copies_eV": {"rev-vdW-DF2": 0.94, "r²SCAN+rVV10": 1.02, "optB88-vdW": 0.9, "RPBE": 0.99}, "in_rev-vdW-DF2": {"copies_by_their_bonds": {"Ta to 2 N and 4 Ta": 2, "Ta to 4 Ta": 1, "Ta to 1 N and 2 Ta": 1}, "bonds_to_the_slab_Å": {"Ta–N": "2.01 to 2.23", "Ta–Ta": "2.71 to 3.63"}, "to_the_nearest_other_copy_Å": "2.62 to 2.71", "contacts_of_bonding_length_between_copies": {"Ta–Ta": 5}, "mean_bader_charge_e": 0.4, "work_function_eV": 3.92, "largest_move_of_a_slab_atom_Å": 0.21, "the_last_copy_is_bonded": "Ta to 1 N and 2 Ta", "the_last_copy's_wavenumbers_cm-1": "99 131 168", "structure_Å": "Ta 1.39 10.01 1.14; Ta 1.25 5.32 0.96; Ta 2.96 7.79 1.42; Ta 0.32 7.71 1.81"}}, {"copies": 6, "per_nm²": 5.4, "each_further_copy_eV": {"rev-vdW-DF2": 0.72, "r²SCAN+rVV10": 0.81, "optB88-vdW": 0.65, "RPBE": 0.73, "range": "0.16 eV, 22% of their mean size (0.16 eV without RPBE)", "signs": "agree"}, "mean_of_all_copies_eV": {"rev-vdW-DF2": 0.86, "r²SCAN+rVV10": 0.95, "optB88-vdW": 0.81, "RPBE": 0.9}, "in_rev-vdW-DF2": {"copies_by_their_bonds": {"Ta to 1 N and 2 Ta": 2, "Ta to 2 N and 4 Ta": 2, "Ta to 4 Ta": 2}, "bonds_to_the_slab_Å": {"Ta–N": "2.07 to 2.19", "Ta–Ta": "2.67 to 3.41"}, "to_the_nearest_other_copy_Å": "2.56 to 2.87", "contacts_of_bonding_length_between_copies": {"Ta–Ta": 10}, "mean_bader_charge_e": 0.29, "work_function_eV": 3.79, "largest_move_of_a_slab_atom_Å": 0.17, "the_last_copy_is_bonded": "Ta to 4 Ta", "the_last_copy's_wavenumbers_cm-1": "65 97 154", "structure_Å": "Ta 5.76 5.18 1.80; Ta 6.71 2.58 1.06; Ta 6.71 7.79 1.06; Ta 8.30 0.06 1.43; Ta 5.76 -0.03 1.80; Ta 8.30 5.26 1.43"}}, {"copies": 8, "per_nm²": 7.1, "each_further_copy_eV": {"rev-vdW-DF2": 0.52, "r²SCAN+rVV10": 0.53, "optB88-vdW": 0.53, "RPBE": 0.63, "range": "0.11 eV, 20% of their mean size (0.01 eV without RPBE)", "signs": "agree"}, "mean_of_all_copies_eV": {"rev-vdW-DF2": 0.78, "r²SCAN+rVV10": 0.85, "optB88-vdW": 0.74, "RPBE": 0.83}, "in_rev-vdW-DF2": {"copies_by_their_bonds": {"Ta to 4 Ta": 2, "Ta to 1 N and 2 Ta": 2, "Ta to 2 N and 3 Ta": 2, "Ta to 2 N and 4 Ta": 2}, "bonds_to_the_slab_Å": {"Ta–N": "2.01 to 2.29", "Ta–Ta": "2.73 to 3.38"}, "to_the_nearest_other_copy_Å": "2.58 to 2.76", "contacts_of_bonding_length_between_copies": {"Ta–Ta": 12}, "mean_bader_charge_e": 0.38, "work_function_eV": 4.06, "largest_move_of_a_slab_atom_Å": 0.28, "the_last_copy_is_bonded": "Ta to 2 N and 4 Ta", "the_last_copy's_wavenumbers_cm-1": "126 137 170", "structure_Å": "Ta 2.98 7.67 1.47; Ta 8.50 5.21 1.40; Ta 5.68 5.11 1.82; Ta 1.42 9.83 1.20; Ta 6.78 7.35 1.20; Ta 6.70 2.72 0.99; Ta 10.82 7.48 1.76; Ta 1.31 5.27 1.04"}}, {"copies": 10, "per_nm²": 8.9, "each_further_copy_eV": {"rev-vdW-DF2": 0.34, "r²SCAN+rVV10": 0.4, "optB88-vdW": 0.32, "RPBE": 0.36, "range": "0.08 eV, 23% of their mean size (0.08 eV without RPBE)", "signs": "agree"}, "mean_of_all_copies_eV": {"rev-vdW-DF2": 0.69, "r²SCAN+rVV10": 0.76, "optB88-vdW": 0.66, "RPBE": 0.74}, "in_rev-vdW-DF2": {"copies_by_their_bonds": {"Ta to 2 N and 4 Ta": 3, "Ta to 1 N and 2 Ta": 3, "Ta to 4 Ta": 2, "Ta to 1 N and 4 Ta": 1, "Ta to 2 N and 3 Ta": 1}, "bonds_to_the_slab_Å": {"Ta–N": "2.05 to 2.42", "Ta–Ta": "2.62 to 3.49"}, "to_the_nearest_other_copy_Å": "2.68 to 2.87", "contacts_of_bonding_length_between_copies": {"Ta–Ta": 20}, "mean_bader_charge_e": 0.34, "work_function_eV": 4.35, "largest_move_of_a_slab_atom_Å": 0.36, "the_last_copy_is_bonded": "Ta to 2 N and 3 Ta", "the_last_copy's_wavenumbers_cm-1": "106 116 153", "structure_Å": "Ta 1.20 5.01 1.16; Ta -0.52 7.43 1.77; Ta 5.54 4.80 1.76; Ta 1.33 0.27 1.13; Ta 3.12 2.90 1.46; Ta 8.59 5.09 1.46; Ta 9.29 0.19 1.25; Ta 0.09 2.57 1.89; Ta 6.76 2.51 1.08; Ta 7.02 7.26 1.20"}}, {"copies": 12, "per_nm²": 10.7, "each_further_copy_eV": {"rev-vdW-DF2": 0.16, "r²SCAN+rVV10": 0.16, "optB88-vdW": 0.12, "RPBE": 0.16, "range": "0.04 eV, 27% of their mean size (0.04 eV without RPBE)", "signs": "agree"}, "mean_of_all_copies_eV": {"rev-vdW-DF2": 0.6, "r²SCAN+rVV10": 0.66, "optB88-vdW": 0.57, "RPBE": 0.64}, "in_rev-vdW-DF2": {"copies_by_their_bonds": {"Ta to 2 N and 4 Ta": 4, "Ta to 4 Ta": 3, "Ta to 1 N and 2 Ta": 3, "Ta to 1 Ta": 1, "Ta to 1 N and 4 Ta": 1}, "bonds_to_the_slab_Å": {"Ta–N": "2.04 to 2.62", "Ta–Ta": "2.76 to 3.66"}, "to_the_nearest_other_copy_Å": "2.59 to 2.85", "contacts_of_bonding_length_between_copies": {"Ta–Ta": 28}, "mean_bader_charge_e": 0.26, "work_function_eV": 4.21, "largest_move_of_a_slab_atom_Å": 0.29, "the_last_copy_is_bonded": "Ta to 1 N and 4 Ta", "the_last_copy's_wavenumbers_cm-1": "80 98 132", "structure_Å": "Ta 6.79 7.64 1.09; Ta 3.02 8.21 1.59; Ta 5.55 10.11 1.75; Ta 8.49 0.11 1.46; Ta 1.05 10.51 1.09; Ta 3.18 2.59 1.48; Ta 6.68 2.16 1.19; Ta 0.54 2.71 1.96; Ta 1.34 5.37 1.17; Ta 3.08 10.62 2.70; Ta 10.86 7.84 1.89; Ta 9.29 5.64 1.28"}}, {"copies": 14, "per_nm²": 12.5, "each_further_copy_eV": {"rev-vdW-DF2": 0.19, "r²SCAN+rVV10": 0.23, "optB88-vdW": 0.18, "RPBE": 0.26, "range": "0.08 eV, 37% of their mean size (0.05 eV without RPBE)", "signs": "agree"}, "mean_of_all_copies_eV": {"rev-vdW-DF2": 0.54, "r²SCAN+rVV10": 0.59, "optB88-vdW": 0.51, "RPBE": 0.59}, "in_rev-vdW-DF2": {"copies_by_their_bonds": {"Ta to 1 N and 2 Ta": 4, "Ta to 2 N and 4 Ta": 4, "Ta to 1 N and 4 Ta": 3, "Ta to 1 Ta": 2, "Ta to 4 Ta": 1}, "bonds_to_the_slab_Å": {"Ta–N": "2.07 to 2.54", "Ta–Ta": "2.75 to 3.63"}, "to_the_nearest_other_copy_Å": "2.65 to 2.89", "contacts_of_bonding_length_between_copies": {"Ta–Ta": 35}, "mean_bader_charge_e": 0.25, "work_function_eV": 4.2, "largest_move_of_a_slab_atom_Å": 0.36, "the_last_copy_is_bonded": "Ta to 1 N and 2 Ta", "the_last_copy's_wavenumbers_cm-1": "70 97 152", "structure_Å": "Ta 9.02 5.17 1.39; Ta 9.18 10.41 1.41; Ta 6.25 5.60 2.04; Ta 6.51 0.42 1.84; Ta 1.30 5.16 1.17; Ta 1.37 10.43 1.14; Ta 8.28 2.53 2.57; Ta 6.05 3.13 1.13; Ta 3.83 7.44 1.39; Ta 0.14 2.52 1.90; Ta 3.01 2.60 1.57; Ta 6.79 8.10 1.11; Ta 3.63 5.00 2.57; Ta 10.59 7.57 1.84"}}, {"copies": 16, "per_nm²": 14.3, "each_further_copy_eV": {"rev-vdW-DF2": -0.23, "r²SCAN+rVV10": -0.17, "optB88-vdW": -0.24, "RPBE": -0.06, "range": "0.18 eV, 103% of their mean size (0.07 eV without RPBE)", "signs": "agree"}, "mean_of_all_copies_eV": {"rev-vdW-DF2": 0.45, "r²SCAN+rVV10": 0.5, "optB88-vdW": 0.42, "RPBE": 0.51}, "in_rev-vdW-DF2": {"copies_by_their_bonds": {"Ta to 1 N and 1 Ta": 4, "Ta to 2 N and 4 Ta": 4, "Ta to 3 Ta": 2, "Ta to 1 N and 4 Ta": 2, "Ta to 1 N and 2 Ta": 2, "Ta to 1 Ta": 2}, "bonds_to_the_slab_Å": {"Ta–N": "2.06 to 2.39", "Ta–Ta": "2.71 to 3.63"}, "to_the_nearest_other_copy_Å": "2.59 to 2.85", "contacts_of_bonding_length_between_copies": {"Ta–Ta": 48}, "mean_bader_charge_e": 0.21, "work_function_eV": 4.38, "largest_move_of_a_slab_atom_Å": 0.32, "the_last_copy_is_bonded": "Ta to 1 Ta", "the_last_copy's_wavenumbers_cm-1": "87 115 128", "structure_Å": "Ta 1.58 8.27 1.94; Ta 1.58 3.06 1.94; Ta 8.58 5.55 1.51; Ta 9.60 2.98 2.10; Ta 9.60 8.19 2.10; Ta 4.09 7.82 1.50; Ta 4.09 2.61 1.50; Ta 5.65 5.19 1.92; Ta 6.93 7.92 1.15; Ta 0.78 0.43 1.19; Ta 6.93 2.71 1.15; Ta 3.08 0.08 2.61; Ta 8.58 0.34 1.52; Ta 5.65 -0.02 1.92; Ta 0.78 5.64 1.19; Ta 3.08 5.29 2.61"}}, {"copies": 17, "per_nm²": 15.2, "each_further_copy_eV": {"rev-vdW-DF2": 2.39, "r²SCAN+rVV10": 2.34, "optB88-vdW": 2.35, "RPBE": 2.56, "range": "0.22 eV, 9% of their mean size (0.05 eV without RPBE)", "signs": "agree"}, "mean_of_all_copies_eV": {"rev-vdW-DF2": 0.56, "r²SCAN+rVV10": 0.61, "optB88-vdW": 0.53, "RPBE": 0.63}, "in_rev-vdW-DF2": {"copies_by_their_bonds": {"Ta to 2 N and 4 Ta": 4, "Ta to 1 N and 2 Ta": 3, "Ta to 1 Ta": 3, "Ta to 1 N and 1 Ta": 2, "Ta to 1 N and 4 Ta": 2, "Ta to 1 N and 3 Ta": 1, "Ta to 2 Ta": 1, "no bond to the slab": 1}, "bonds_to_the_slab_Å": {"Ta–N": "2.09 to 2.43", "Ta–Ta": "2.71 to 3.66"}, "to_the_nearest_other_copy_Å": "2.46 to 2.91", "contacts_of_bonding_length_between_copies": {"Ta–Ta": 52}, "mean_bader_charge_e": 0.2, "work_function_eV": 4.2, "largest_move_of_a_slab_atom_Å": 0.32, "the_last_copy_is_bonded": "Ta to 1 Ta", "the_last_copy's_wavenumbers_cm-1": "70 107 133", "structure_Å": "Ta 3.75 1.46 1.73; Ta 4.08 6.58 1.87; Ta 1.41 10.21 1.20; Ta 6.27 8.33 1.02; Ta 6.56 0.43 1.96; Ta 3.55 3.94 2.02; Ta 10.55 7.59 1.84; Ta 6.62 5.65 1.95; Ta 8.16 7.87 2.70; Ta 1.37 5.37 1.21; Ta 6.31 3.09 1.14; Ta 11.03 2.42 1.87; Ta 9.20 10.36 1.47; Ta 8.44 2.50 2.65; Ta 9.18 5.03 1.49; Ta 2.02 7.83 2.89; Ta 4.06 9.32 2.49"}}, {"copies": 18, "per_nm²": 16.1, "each_further_copy_eV": {"rev-vdW-DF2": 4.41, "r²SCAN+rVV10": 4.54, "optB88-vdW": 4.46, "RPBE": 5.33, "range": "0.92 eV, 20% of their mean size (0.13 eV without RPBE)", "signs": "agree"}, "mean_of_all_copies_eV": {"rev-vdW-DF2": 0.78, "r²SCAN+rVV10": 0.83, "optB88-vdW": 0.75, "RPBE": 0.89}, "in_rev-vdW-DF2": {"copies_by_their_bonds": {"Ta to 1 N and 3 Ta": 6, "Ta to 1 N and 1 Ta": 4, "Ta to 2 N and 4 Ta": 2, "Ta to 1 Ta": 2, "Ta to 2 Ta": 2, "Ta to 1 N and 2 Ta": 2}, "bonds_to_the_slab_Å": {"Ta–N": "2.08 to 2.44", "Ta–Ta": "2.69 to 3.62"}, "to_the_nearest_other_copy_Å": "2.49 to 2.68", "contacts_of_bonding_length_between_copies": {"Ta–Ta": 56}, "mean_bader_charge_e": 0.16, "work_function_eV": 4.42, "largest_move_of_a_slab_atom_Å": 0.25, "the_last_copy_is_bonded": "Ta to 1 N and 3 Ta", "the_last_copy's_wavenumbers_cm-1": "117 146 188", "structure_Å": "Ta 1.10 5.33 1.04; Ta 1.11 10.53 1.04; Ta 2.96 -0.35 2.81; Ta 2.96 4.86 2.81; Ta 6.60 6.80 1.86; Ta 6.60 1.59 1.86; Ta 1.39 2.63 2.05; Ta 1.39 7.84 2.06; Ta 9.33 6.21 1.82; Ta 9.33 1.00 1.81; Ta 7.61 3.98 1.35; Ta 7.61 9.19 1.34; Ta 3.86 7.31 1.54; Ta 3.86 2.10 1.54; Ta 9.88 3.64 2.34; Ta 9.88 8.85 2.34; Ta 5.20 4.49 1.67; Ta 5.20 9.70 1.67"}}], "denser_layers": "With 19 copies PET-MAD's relaxations left no such layer: a copy rose out of contact with the slab (32 starts). DFT didn't try that count. So the last row is where the search ended, and a real layer may saturate before or after it.", "unevenness": "In rev-vdW-DF2 these counts lie above patches of a thinner and a denser layer: 4 (1.97 eV a cell), 6 (2.51 eV a cell), 8 (2.66 eV a cell), 10 (2.45 eV a cell), 12 (1.88 eV a cell), 14 (1.36 eV a cell). Either the copies gather into islands, or the cell or the search missed a lower arrangement.", "lower_structures": ["In rev-vdW-DF2, with 17 in the cell, a start in which a copy rose out of contact with the slab ended 1.74 eV a cell lower, so that layer is at best metastable.", "In rev-vdW-DF2, with 18 in the cell, a start in which a copy rose out of contact with the slab ended 4.68 eV a cell lower, so that layer is at best metastable."], "whether_the_methods_agree_on_further_copies": {"margin_eV": 0.05, "on_each_member's_sign": {"agree": 10, "disagree": 0}, "on_each_pair's_order": {"agree": 43, "disagree": 0, "too_close_to_tell": 2}}, "doubts": ["Some of these results are doubtful; see the notes after them."], "notes_on_the_results": {"doubts": ["With 1, 4, 8, 10, 12, 14, 18 in the cell, the vibrating copy is bonded to a light atom of the slab, which is held still. By the reduced mass that can put the bond's stretch a quarter or more too low."]}, "run_times": ["a search for a fragment's layers with the learned potential PET-MAD (116 atoms): 2,484 s on 16 vCPUs (AMD EPYC).", "anneals by molecular dynamics, and relaxations with a learned potential, and not DFT, 10 runs (97 to 114 atoms): 84 to 167 s each on one shared H100.", "relaxations with a learned potential, and not DFT, 10 runs (97 to 114 atoms): 1 to 2 s each on one shared H100.", "rev-vdW-DF2 relaxation of a slab in our DFT code, 43 runs (96 to 114 atoms): 65 to 2,030 s each on 16 vCPUs (AMD EPYC, Intel Xeon).", "rev-vdW-DF2 single point on a slab in our DFT code, with a search for lower electronic states, 12 runs (96 to 114 atoms): 51 to 4,574 s each on 16 vCPUs (AMD EPYC, Intel Xeon).", "r²SCAN+rVV10 single point on a slab in our DFT code, with a search for lower electronic states, 11 runs (96 to 114 atoms): 226 to 666 s each on 16 vCPUs (AMD EPYC, Intel Xeon).", "optB88-vdW single point on a slab in our DFT code, with a search for lower electronic states, 11 runs (96 to 114 atoms): 78 to 545 s each on 16 vCPUs (AMD EPYC, Intel Xeon).", "RPBE single point on a slab in our DFT code, with a search for lower electronic states, 11 runs (96 to 114 atoms): 65 to 374 s each on 16 vCPUs (AMD EPYC, Intel Xeon).", "rev-vdW-DF2 force constants of an adsorbate by finite differences in our DFT code, 10 runs (97 to 114 atoms): 159 to 568 s each on 16 vCPUs (AMD EPYC, Intel Xeon)."]}